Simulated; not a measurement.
{"material": "Sc₃RuC₄ on Ge(001)", "family": "metallic compounds on silicon and germanium", "design": {"semiconductor": "Ge", "face": "(001)", "contact": "Sc3RuC4"}, "name": "Sc₃RuC₄ on Ge(001)", "semiconductor": "Ge", "semiconductor_face": "(001)", "contact": "Sc3RuC4", "contact_structure": "relaxed from COD 4302610", "contact_space_group": "Immm", "spin": "none, so any magnetic order is left out", "terminating_element": null, "segregated_element": null, "method": "Periodic cells of alternating semiconductor and contact, each with two interfaces and its own orientation of the contact, which takes the strain. The learned potential PET-MAD chose each cell's endings and arrangement. Our DFT code then relaxed all but the semiconductor's middle in r²SCAN (PAW, 480 eV). A barrier joins r²SCAN's Fermi level to the bulk's HSE06 band edges through the electrostatic potential in that middle, with spin–orbit coupling in the valence edge. It and the interface energy are means of the cell's two interfaces. The interface energy is against the bulk semiconductor and the strained contact, whose strain energy is the learned potential's, at the chemical potentials given, which are in the middle of any range that is left free, and against the pure element for any added atoms. That with no reservoir has each cell at the potentials that favour it least, of those that the two crystals allow. A relaxation has settled once its forces are under 0.12 eV/Å and the next step promises under 0.03 eV, or once they are under 0.35 eV/Å and two steps have gained under 0.03 eV.", "check_against_measurements": {"summary": "This method failed its comparison with measurements on such contacts. Against published barriers of 12 compound contacts on Si and Ge, half of them sputtered nitrides and most with one reading, it was 0.30 eV off (root mean square). The difference between two contacts was 0.36 eV off, which is worse than the 0.26 eV of predicting none, and had the right sign in only 7 of 18 pairs that differ by 0.2 eV or more. Three of the nitrides, including the worst miss, had an amorphous layer at the interface, which the calculation lacks, but it fails without them too. SiGe and interface energies are unchecked. So these values are this method's, and aren't known to be a real contact's.", "properties": {}}, "known_limit": "In the comparison with measurements, six of the seven contacts on Ge whose electron barriers were calculated under 0.35 eV measure 0.49 to 0.60 eV. So a low calculated electron barrier on Ge, or a high one for holes, is probably not a real contact's.", "notes": ["every interface is clean and at 0 K; the search lets the outer 3 to 4 Å of each crystal mix, which for a reactive metal can take up most or all of the contact, as that may be only 11 Å thick", "the search is short and can miss the lowest arrangement, and the barriers have no image lowering or band bending", "the k-mesh is shifted to leave out the zone's centre, so states at a band's very edge aren't sampled; a negative barrier means that the Fermi level lies in the band, and its size is rough", "VASP supplied the band edges' small steps from the k-mesh to the true extrema, and the spin–orbit shift"], "caution": "Some of these results are doubtful; see the notes after them.", "electron_barrier_eV": 0.33, "hole_barrier_eV": 0.32, "hse06_band_gap_eV": 0.65, "interface_energy_J_per_m2": 0.05, "interface_energy_with_no_reservoir_J_per_m2": 1.5, "values_are": "means over the cells", "cells_without_a_result": 0, "barrier_standard_error_eV": 0.17, "barrier_standard_error_is": "from the difference between a cell's two interfaces", "chemical_potentials_against_the_elements_eV": {"Ge": 0.0, "Sc": -0.59, "Ru": -1.76, "C": -0.44}, "cells": [{"contact_face": "(001)", "contact_strains_percent": [6.5, 1.6], "area_angstrom2": 112.7, "formula": "C56Ge109Ru14Sc60", "electron_barrier_eV": 0.36, "hole_barrier_eV": 0.29, "interface_energy_J_per_m2": -0.09, "rough_electron_barriers_at_the_semiconductors_upper_and_lower_faces_from_the_field_in_its_middle_eV": [0.11, 0.61], "depth_of_the_deepest_atom_whose_bonding_differs_from_the_bulks_angstrom": 4.3, "k_mesh": [6, 2, 1], "largest_force_eV_per_angstrom": 0.114, "relaxation_settled": true, "thickest_mixed_layer_angstrom": 3.0, "contact_atoms": 130, "contact_atoms_over_3.6_angstrom_from_the_semiconductors": 100, "structure_from_the_learned_potential": {"lattice_angstrom": [[4.013, 4.013, 0.0], [-16.053, 12.04, 0.0], [4.186, -5.23, 37.199]], "species": ["C", "C", "C", "C", "C", "C", "C", "C", "C", "C", "C", "C", "C", "C", "Sc", "Sc", "Sc", "Sc", "Sc", "Sc", "Sc", "Sc", "Sc", "Sc", "Sc", "Sc", "Sc", "Sc", "Ge", "Ge", "Ge", "Ge", "Ge", "Ge", "Ge", "Ge", "Ge", "Ge", "Ge", "Ge", "Ge", "Sc", "Ge", "Sc", "Ge", "Ge", "Ge", "Ge", "Ge", "Ge", "Ge", "Ge", "Ge", "Ge", "Ge", "Ge", "Ge", "Ge", "Ge", "Ge", "Ge", "Ge", "Ge", "Ge", "Ge", "Ge", "Ge", "Ge", "Ge", "Ge", "Ge", "Ge", "Ge", "Ge", "Ge", "Ge", "Ge", "Ge", "Ge", "Ge", "Ge", "Ge", "Ge", "Ge", "Ge", "Ge", "Ge", "Ge", "Ge", "Ge", "Ge", "Ge", "Ge", "Ge", "Ge", "Ge", "Ge", "Ge", "Ge", "Ge", "Ge", "Ge", "Ge", "Ge", "Ge", "Ge", "Ge", "Ge", "Ge", "Ge", "Ge", "Ge", "Ge", "Ge", "Ge", "Ge", "Ge", "Ge", "Ge", "Ge", "Ge", "Ge", "Ge", "Ge", "Ge", "Ge", "Ge", "Sc", "Ge", "Ge", "Ge", "Ge", "Ge", "Ge", "Sc", "Ge", "Ge", "Ge", "Ge", "Ge", "Ge", "Sc", "Sc", "Sc", "Sc", "Sc", "Sc", "Sc", "Sc", "Sc", "Sc", "Sc", "Sc", "Sc", "Sc", "C", "C", "C", "C", "C", "C", "C", "C", "C", "C", "C", "C", "C", "C", "Ru", "Ru", "Ru", "Ru", "Ru", "Ru", "Ru", "Sc", "Sc", "Sc", "Sc", "Sc", "Sc", "Sc", "C", "C", "C", "C", "C", "C", "C", "C", "C", "C", "C", "C", "C", "C", "Sc", "Sc", "Sc", "Sc", "Sc", "Sc", "Sc", "Sc", "Sc", "Sc", "Sc", "Sc", "Sc", "Sc", "C", "C", "C", "C", "C", "C", "C", "C", "C", "C", "C", "C", "C", "C", "Ru", "Ru", "Ru", "Ru", "Ru", "Ru", "Ru", "Sc", "Sc", "Sc", "Sc", "Sc", "Sc", "Sc"], "cartesian_positions_angstrom": [[-2.478, 7.459, -14.763], [0.118, 0.785, -14.824], [0.776, 5.365, -14.718], [0.34, 2.205, -14.809], [-12.493, 12.181, -14.875], [-2.7, 5.988, -14.704], [-5.978, 8.01, -14.724], [-12.364, 13.612, -14.865], [-9.113, 11.655, -14.787], [-2.99, 2.776, -14.674], [-8.912, 13.081, -14.806], [-9.49, 8.534, -14.736], [-5.663, 11.114, -14.727], [-6.164, 6.568, -14.697], [-10.441, 14.91, -14.448], [-7.6, 9.839, -14.214], [-11.029, 10.344, -14.225], [2.285, 3.438, -14.297], [-4.068, 9.372, -14.218], [-1.129, 4.12, -14.091], [-4.52, 4.6, -13.977], [-2.855, 6.966, -12.67], [0.453, 1.435, -12.621], [1.321, 5.78, -12.506], [-6.156, 7.424, -12.535], [-12.51, 12.794, -12.672], [-9.188, 12.416, -12.599], [-9.685, 7.846, -12.524], [-10.772, 14.833, -11.851], [-7.801, 9.95, -11.544], [-4.083, 9.58, -11.52], [-11.449, 10.326, -11.534], [-0.513, 3.779, -11.328], [2.759, 3.298, -11.629], [-0.565, 7.129, -11.334], [-4.46, 5.532, -11.157], [-5.945, 10.018, -9.969], [-9.67, 10.134, -9.932], [-9.461, 14.319, -9.913], [-2.393, 6.244, -9.875], [-6.354, 6.007, -9.776], [1.594, 2.926, -9.238], [3.035, 5.502, -9.972], [0.353, 5.927, -9.069], [-1.827, 3.965, -8.799], [-13.844, 12.341, -8.565], [-9.955, 8.075, -8.555], [-9.874, 12.2, -8.559], [-6.102, 8.075, -8.461], [-2.217, 8.09, -8.295], [-16.129, 11.973, -7.449], [0.13, 3.988, -7.129], [-11.927, 12.129, -7.087], [-4.017, 4.032, -7.147], [-7.938, 12.115, -7.096], [-8.062, 8.081, -7.038], [-4.179, 8.032, -6.944], [-12.004, 10.102, -5.68], [-4.033, 10.078, -5.632], [-8.023, 10.103, -5.667], [-0.006, 6.011, -5.697], [-4.028, 5.976, -5.648], [-12.007, 14.152, -5.711], [-0.019, 1.892, -5.8], [-6.02, 10.033, -4.257], [-2.007, 6.02, -4.257], [-6.02, 6.02, -4.257], [-14.047, 14.047, -4.257], [-2.007, 2.007, -4.257], [-10.033, 10.033, -4.257], [-10.033, 14.047, -4.257], [-10.033, 8.027, -2.838], [-2.007, 8.027, -2.838], [-6.02, 8.027, -2.838], [2.007, 4.013, -2.838], [-2.007, 4.013, -2.838], [-10.033, 12.04, -2.838], [-14.047, 12.04, -2.838], [-4.013, 8.027, -1.419], [0.0, 4.013, -1.419], [-4.013, 4.013, -1.419], [-12.04, 12.04, -1.419], [-12.04, 16.053, -1.419], [-8.027, 8.027, -1.419], [-8.027, 12.04, -1.419], [-4.013, 10.033, 0.0], [0.0, 6.02, 0.0], [-4.013, 6.02, 0.0], [-12.04, 14.047, 0.0], [0.0, 2.007, 0.0], [-8.027, 10.033, 0.0], [-12.04, 10.033, 0.0], [-2.007, 6.02, 1.419], [-14.047, 14.047, 1.419], [-2.007, 2.007, 1.419], [-10.033, 10.033, 1.419], [-10.033, 14.047, 1.419], [-6.02, 6.02, 1.419], [-6.02, 10.033, 1.419], [-2.007, 8.027, 2.838], [2.007, 4.013, 2.838], [-2.007, 4.013, 2.838], [-10.033, 12.04, 2.838], [-14.047, 12.04, 2.838], [-6.02, 8.027, 2.838], [-10.033, 8.027, 2.838], [0.0, 4.013, 4.257], [-12.04, 12.04, 4.257], [-12.04, 16.053, 4.257], [-8.027, 8.027, 4.257], [-8.027, 12.04, 4.257], [-4.013, 4.013, 4.257], [-4.013, 8.027, 4.257], [-0.023, 6.014, 5.719], [-11.915, 14.05, 5.722], [0.007, 1.99, 5.777], [-8.023, 10.034, 5.661], [-11.986, 10.053, 5.671], [-4.079, 6.026, 5.637], [-4.092, 10.013, 5.649], [-6.067, 9.991, 7.115], [-9.987, 10.086, 7.099], [-9.884, 14.208, 7.173], [-6.167, 5.895, 7.084], [-13.88, 14.072, 7.218], [-2.076, 5.749, 7.114], [-2.097, 1.896, 7.266], [-4.271, 4.045, 7.852], [-10.032, 8.034, 8.475], [-9.828, 12.141, 8.492], [-6.328, 7.909, 8.475], [-2.719, 7.53, 8.719], [-13.896, 12.085, 8.885], [2.042, 3.962, 8.863], [0.093, 1.877, 8.968], [-1.807, 3.86, 8.933], [-7.873, 12.152, 10.028], [-8.199, 7.769, 10.054], [-11.59, 12.579, 10.095], [-4.677, 7.231, 10.115], [-0.849, 6.785, 10.248], [-6.194, 9.733, 11.022], [-9.79, 10.24, 11.018], [-12.395, 15.316, 10.988], [-6.637, 5.103, 11.084], [0.102, 4.206, 11.03], [-3.224, 4.841, 11.108], [-13.204, 10.57, 11.089], [-1.787, 2.066, 12.544], [1.478, 1.386, 12.553], [-8.201, 7.716, 12.72], [-7.699, 12.229, 12.69], [-11.201, 12.769, 12.748], [-1.207, 6.672, 12.836], [-4.722, 7.206, 12.747], [3.631, 4.106, 13.158], [-13.115, 11.514, 13.213], [-6.126, 10.445, 13.212], [-6.293, 9.008, 13.22], [-9.627, 10.969, 13.216], [-12.671, 14.713, 13.168], [0.053, 3.342, 13.205], [-9.8, 9.534, 13.217], [-3.27, 3.917, 13.273], [-2.789, 8.464, 13.279], [0.329, 4.767, 13.229], [-6.637, 5.884, 13.257], [-3.163, 5.358, 13.317], [-13.252, 10.065, 13.273], [-0.15, 1.71, 14.779], [-13.0, 13.165, 14.801], [0.684, 6.292, 14.83], [-6.362, 7.427, 14.832], [-3.123, 6.918, 14.874], [-10.075, 8.015, 14.815], [-9.294, 12.54, 14.836], [1.861, 3.715, 14.771], [-14.873, 11.104, 14.777], [-1.499, 4.349, 14.827], [-4.474, 9.509, 14.817], [-4.993, 4.837, 14.864], [-7.958, 9.95, 14.802], [-11.42, 10.594, 14.822], [3.648, 4.131, 16.352], [-13.05, 11.589, 16.354], [0.299, 4.72, 16.386], [-6.645, 5.873, 16.346], [-3.162, 5.291, 16.375], [-6.137, 10.443, 16.35], [-9.574, 10.999, 16.332], [0.077, 3.297, 16.381], [-12.629, 14.748, 16.358], [-3.343, 3.86, 16.364], [-6.301, 9.015, 16.351], [-2.848, 8.463, 16.349], [-9.791, 9.576, 16.334], [-13.241, 10.164, 16.367], [-1.828, 2.002, 17.13], [-14.532, 13.472, 17.119], [-1.25, 6.558, 17.071], [-8.228, 7.723, 17.057], [-4.751, 7.158, 17.112], [-7.677, 12.302, 17.1], [-11.128, 12.901, 17.067], [-12.473, 15.469, 18.597], [-13.108, 10.884, 18.592], [0.171, 4.006, 18.638], [-6.74, 5.134, 18.531], [-3.309, 4.571, 18.574], [-6.21, 9.719, 18.568], [-9.697, 10.31, 18.526], [1.686, 2.146, 19.355], [-10.993, 13.614, 19.315], [-1.755, 2.718, 19.355], [-4.638, 7.85, 19.289], [-1.206, 7.28, 19.299], [-8.125, 8.431, 19.255], [-11.588, 9.015, 19.292], [2.085, 5.31, 19.367], [-14.592, 12.773, 19.363], [-1.392, 5.856, 19.308], [-8.318, 6.995, 19.255], [-4.847, 6.418, 19.292], [-7.797, 11.599, 19.286], [-11.19, 12.191, 19.308], [2.061, 3.716, 20.907], [-14.854, 11.224, 20.921], [-1.666, 4.32, 20.867], [-4.326, 9.387, 20.776], [-5.104, 4.859, 20.83], [-8.09, 10.038, 20.757], [-11.303, 10.594, 20.835], [-0.128, 1.772, 20.967], [-12.748, 13.168, 20.932], [0.408, 6.289, 20.879], [-6.49, 7.446, 20.773], [-3.051, 6.841, 20.845], [-9.959, 7.955, 20.766], [-9.362, 12.663, 20.876]]}, "structure_relaxed_in_r2scan": {"lattice_angstrom": [[4.013, 4.013, 0.0], [-16.053, 12.04, 0.0], [4.143, -5.103, 37.136]], "species": ["C", "C", "C", "C", "C", "C", "C", "C", "C", "C", "C", "C", "C", "C", "Sc", "Sc", "Sc", "Sc", "Sc", "Sc", "Sc", "Sc", "Sc", "Sc", "Sc", "Sc", "Sc", "Sc", "Ge", "Ge", "Ge", "Ge", "Ge", "Ge", "Ge", "Ge", "Ge", "Ge", "Ge", "Ge", "Ge", "Sc", "Ge", "Sc", "Ge", "Ge", "Ge", "Ge", "Ge", "Ge", "Ge", "Ge", "Ge", "Ge", "Ge", "Ge", "Ge", "Ge", "Ge", "Ge", "Ge", "Ge", "Ge", "Ge", "Ge", "Ge", "Ge", "Ge", "Ge", "Ge", "Ge", "Ge", "Ge", "Ge", "Ge", "Ge", "Ge", "Ge", "Ge", "Ge", "Ge", "Ge", "Ge", "Ge", "Ge", "Ge", "Ge", "Ge", "Ge", "Ge", "Ge", "Ge", "Ge", "Ge", "Ge", "Ge", "Ge", "Ge", "Ge", "Ge", "Ge", "Ge", "Ge", "Ge", "Ge", "Ge", "Ge", "Ge", "Ge", "Ge", "Ge", "Ge", "Ge", "Ge", "Ge", "Ge", "Ge", "Ge", "Ge", "Ge", "Ge", "Ge", "Ge", "Ge", "Ge", "Ge", "Ge", "Sc", "Ge", "Ge", "Ge", "Ge", "Ge", "Ge", "Sc", "Ge", "Ge", "Ge", "Ge", "Ge", "Ge", "Sc", "Sc", "Sc", "Sc", "Sc", "Sc", "Sc", "Sc", "Sc", "Sc", "Sc", "Sc", "Sc", "Sc", "C", "C", "C", "C", "C", "C", "C", "C", "C", "C", "C", "C", "C", "C", "Ru", "Ru", "Ru", "Ru", "Ru", "Ru", "Ru", "Sc", "Sc", "Sc", "Sc", "Sc", "Sc", "Sc", "C", "C", "C", "C", "C", "C", "C", "C", "C", "C", "C", "C", "C", "C", "Sc", "Sc", "Sc", "Sc", "Sc", "Sc", "Sc", "Sc", "Sc", "Sc", "Sc", "Sc", "Sc", "Sc", "C", "C", "C", "C", "C", "C", "C", "C", "C", "C", "C", "C", "C", "C", "Ru", "Ru", "Ru", "Ru", "Ru", "Ru", "Ru", "Sc", "Sc", "Sc", "Sc", "Sc", "Sc", "Sc"], "cartesian_positions_angstrom": [[-2.454, 7.287, -14.733], [0.126, 0.631, -14.846], [0.756, 5.173, -14.777], [0.352, 2.043, -14.849], [-12.485, 12.039, -14.881], [-2.662, 5.801, -14.707], [-5.927, 7.846, -14.694], [-12.323, 13.466, -14.866], [-9.107, 11.508, -14.777], [-3.01, 2.572, -14.712], [-8.872, 12.926, -14.796], [-9.443, 8.373, -14.712], [-5.635, 10.97, -14.704], [-6.133, 6.414, -14.675], [-10.419, 14.782, -14.407], [-7.572, 9.705, -14.207], [-11.032, 10.221, -14.231], [2.295, 3.279, -14.364], [-3.995, 9.165, -14.185], [-1.148, 3.896, -14.16], [-4.482, 4.464, -14.036], [-2.58, 6.63, -12.649], [0.424, 1.309, -12.646], [1.171, 5.568, -12.562], [-6.089, 7.292, -12.5], [-12.488, 12.692, -12.698], [-9.165, 12.291, -12.604], [-9.642, 7.732, -12.49], [-10.811, 14.703, -11.831], [-7.768, 9.868, -11.533], [-4.021, 9.504, -11.484], [-11.462, 10.196, -11.521], [-0.653, 3.558, -11.477], [2.688, 3.16, -11.66], [-0.367, 7.181, -11.207], [-4.35, 5.542, -11.058], [-5.91, 9.982, -9.937], [-9.664, 10.096, -9.92], [-9.482, 14.278, -9.887], [-2.208, 6.241, -9.809], [-6.307, 5.949, -9.724], [1.388, 2.881, -9.283], [3.058, 5.14, -10.01], [0.633, 6.132, -8.818], [-1.463, 3.994, -9.06], [-13.836, 12.34, -8.579], [-9.941, 8.051, -8.539], [-9.871, 12.17, -8.549], [-6.087, 8.038, -8.452], [-2.132, 8.055, -8.21], [-16.099, 11.936, -7.462], [0.287, 4.002, -7.067], [-11.934, 12.103, -7.092], [-3.925, 4.081, -7.098], [-7.934, 12.093, -7.096], [-8.043, 8.061, -7.028], [-4.152, 8.018, -6.95], [-12.0, 10.086, -5.681], [-4.032, 10.06, -5.63], [-8.021, 10.086, -5.661], [-0.022, 6.031, -5.674], [-4.025, 5.995, -5.615], [-12.01, 14.126, -5.708], [-0.017, 1.874, -5.797], [-6.02, 10.033, -4.257], [-2.007, 6.02, -4.257], [-6.02, 6.02, -4.257], [-14.047, 14.047, -4.257], [-2.007, 2.007, -4.257], [-10.033, 10.033, -4.257], [-10.033, 14.047, -4.257], [-10.033, 8.027, -2.838], [-2.007, 8.027, -2.838], [-6.02, 8.027, -2.838], [2.007, 4.013, -2.838], [-2.007, 4.013, -2.838], [-10.033, 12.04, -2.838], [-14.047, 12.04, -2.838], [-4.013, 8.027, -1.419], [0.0, 4.013, -1.419], [-4.013, 4.013, -1.419], [-12.04, 12.04, -1.419], [-12.04, 16.053, -1.419], [-8.027, 8.027, -1.419], [-8.027, 12.04, -1.419], [-4.013, 10.033, 0.0], [0.0, 6.02, 0.0], [-4.013, 6.02, 0.0], [-12.04, 14.047, 0.0], [0.0, 2.007, 0.0], [-8.027, 10.033, 0.0], [-12.04, 10.033, 0.0], [-2.007, 6.02, 1.419], [-14.047, 14.047, 1.419], [-2.007, 2.007, 1.419], [-10.033, 10.033, 1.419], [-10.033, 14.047, 1.419], [-6.02, 6.02, 1.419], [-6.02, 10.033, 1.419], [-2.007, 8.027, 2.838], [2.007, 4.013, 2.838], [-2.007, 4.013, 2.838], [-10.033, 12.04, 2.838], [-14.047, 12.04, 2.838], [-6.02, 8.027, 2.838], [-10.033, 8.027, 2.838], [0.0, 4.013, 4.257], [-12.04, 12.04, 4.257], [-12.04, 16.053, 4.257], [-8.027, 8.027, 4.257], [-8.027, 12.04, 4.257], [-4.013, 4.013, 4.257], [-4.013, 8.027, 4.257], [-0.045, 6.023, 5.683], [-11.941, 14.046, 5.709], [-0.024, 1.993, 5.76], [-8.012, 10.027, 5.664], [-12.006, 10.055, 5.666], [-4.086, 6.031, 5.613], [-4.045, 10.011, 5.656], [-6.04, 9.989, 7.107], [-9.997, 10.077, 7.083], [-9.914, 14.203, 7.161], [-6.114, 5.909, 7.083], [-13.91, 14.048, 7.193], [-2.088, 5.776, 7.062], [-2.119, 1.957, 7.246], [-4.268, 4.03, 7.885], [-10.059, 8.032, 8.459], [-9.855, 12.128, 8.469], [-6.305, 7.906, 8.466], [-2.771, 7.578, 8.65], [-13.964, 12.063, 8.88], [2.054, 3.964, 8.825], [0.05, 1.922, 8.919], [-1.759, 3.991, 8.862], [-7.892, 12.115, 10.037], [-8.21, 7.76, 10.016], [-11.647, 12.564, 10.038], [-4.672, 7.148, 10.134], [-0.949, 6.734, 10.222], [-6.203, 9.662, 10.991], [-9.793, 10.223, 11.0], [-12.37, 15.436, 10.971], [-6.672, 5.025, 11.103], [0.128, 4.15, 11.028], [-3.246, 4.726, 11.111], [-13.181, 10.57, 11.084], [-1.803, 2.044, 12.582], [1.459, 1.426, 12.566], [-8.194, 7.658, 12.671], [-7.712, 12.222, 12.726], [-11.25, 12.791, 12.686], [-1.238, 6.615, 12.817], [-4.749, 7.135, 12.783], [3.62, 4.113, 13.143], [-13.129, 11.506, 13.185], [-6.123, 10.404, 13.196], [-6.326, 8.986, 13.206], [-9.617, 10.949, 13.202], [-12.672, 14.726, 13.15], [0.051, 3.339, 13.194], [-9.828, 9.529, 13.204], [-3.313, 3.872, 13.283], [-2.828, 8.419, 13.288], [0.297, 4.755, 13.244], [-6.681, 5.838, 13.272], [-3.175, 5.305, 13.314], [-13.289, 10.06, 13.244], [-0.15, 1.695, 14.764], [-12.982, 13.147, 14.753], [0.614, 6.276, 14.821], [-6.569, 7.416, 14.788], [-3.047, 6.856, 14.845], [-9.879, 7.964, 14.749], [-9.482, 12.548, 14.771], [1.845, 3.707, 14.768], [-14.894, 11.109, 14.748], [-1.522, 4.32, 14.833], [-4.508, 9.397, 14.822], [-5.019, 4.822, 14.858], [-7.953, 10.008, 14.794], [-11.452, 10.526, 14.778], [3.647, 4.12, 16.321], [-13.065, 11.573, 16.281], [0.284, 4.704, 16.364], [-6.669, 5.853, 16.319], [-3.184, 5.269, 16.365], [-6.116, 10.428, 16.302], [-9.598, 10.982, 16.288], [0.047, 3.273, 16.359], [-12.655, 14.732, 16.321], [-3.368, 3.82, 16.352], [-6.351, 8.987, 16.308], [-2.872, 8.422, 16.33], [-9.808, 9.536, 16.284], [-13.275, 10.13, 16.294], [-1.852, 1.997, 17.125], [-14.536, 13.456, 17.09], [-1.281, 6.543, 17.092], [-8.233, 7.69, 17.052], [-4.772, 7.105, 17.064], [-7.688, 12.28, 17.023], [-11.148, 12.859, 17.037], [-12.5, 15.456, 18.553], [-13.136, 10.847, 18.497], [0.145, 3.995, 18.597], [-6.776, 5.11, 18.502], [-3.321, 4.544, 18.555], [-6.235, 9.707, 18.495], [-9.707, 10.27, 18.484], [1.67, 2.134, 19.319], [-11.009, 13.589, 19.262], [-1.756, 2.712, 19.345], [-4.653, 7.814, 19.25], [-1.208, 7.268, 19.307], [-8.128, 8.397, 19.227], [-11.614, 9.005, 19.224], [2.059, 5.281, 19.353], [-14.625, 12.746, 19.314], [-1.424, 5.825, 19.31], [-8.333, 6.948, 19.235], [-4.894, 6.379, 19.26], [-7.804, 11.567, 19.213], [-11.254, 12.162, 19.25], [1.99, 3.71, 20.883], [-14.788, 11.157, 20.852], [-1.652, 4.279, 20.882], [-4.405, 9.381, 20.745], [-5.146, 4.824, 20.826], [-7.991, 9.981, 20.715], [-11.501, 10.584, 20.768], [-0.125, 1.741, 20.896], [-12.785, 13.171, 20.857], [0.392, 6.266, 20.844], [-6.503, 7.42, 20.735], [-3.086, 6.809, 20.794], [-9.98, 7.961, 20.697], [-9.404, 12.557, 20.755]]}}, {"contact_face": "(101)", "contact_strains_percent": [-0.9, -5.9], "area_angstrom2": 80.5, "formula": "C36Ge77Ru9Sc39", "electron_barrier_eV": 0.31, "hole_barrier_eV": 0.35, "interface_energy_J_per_m2": 0.2, "rough_electron_barriers_at_the_semiconductors_upper_and_lower_faces_from_the_field_in_its_middle_eV": [0.06, 0.55], "depth_of_the_deepest_atom_whose_bonding_differs_from_the_bulks_angstrom": 4.2, "k_mesh": [4, 4, 1], "largest_force_eV_per_angstrom": 0.09, "relaxation_settled": true, "thickest_mixed_layer_angstrom": 1.7, "contact_atoms": 84, "contact_atoms_over_3.6_angstrom_from_the_semiconductors": 57, "structure_from_the_learned_potential": {"lattice_angstrom": [[4.013, 8.027, 0.0], [-8.027, 4.013, 0.0], [1.261, -0.079, 34.183]], "species": ["C", "C", "C", "C", "C", "C", "Ru", "Ru", "Ru", "C", "C", "C", "C", "C", "C", "Sc", "Sc", "Sc", "Sc", "Sc", "Sc", "Sc", "Sc", "Sc", "Ge", "Ge", "Ge", "Ge", "Ge", "Ge", "Ge", "Sc", "Ge", "Ge", "Sc", "Ge", "Ge", "Ge", "Ge", "Ge", "Ge", "Ge", "Ge", "Ge", "Ge", "Ge", "Ge", "Ge", "Ge", "Ge", "Ge", "Ge", "Ge", "Ge", "Ge", "Ge", "Ge", "Ge", "Ge", "Ge", "Ge", "Ge", "Ge", "Ge", "Ge", "Ge", "Ge", "Ge", "Ge", "Ge", "Ge", "Ge", "Ge", "Ge", "Ge", "Ge", "Ge", "Ge", "Ge", "Ge", "Ge", "Ge", "Ge", "Ge", "Ge", "Ge", "Ge", "Ge", "Ge", "Ge", "Ge", "Ge", "Ge", "Ge", "Ge", "Sc", "Ge", "Ge", "Ge", "Ge", "Ge", "Ge", "Ge", "Ge", "Sc", "Sc", "Sc", "Sc", "Sc", "Sc", "Sc", "Sc", "Sc", "C", "C", "C", "C", "C", "C", "Ru", "Ru", "Ru", "C", "C", "C", "C", "C", "C", "Sc", "Sc", "Sc", "Sc", "Sc", "Sc", "Sc", "Sc", "Sc", "C", "C", "C", "C", "C", "C", "Ru", "Ru", "Ru", "C", "C", "C", "C", "C", "C", "Sc", "Sc", "Sc", "Sc", "Sc", "Sc", "Sc", "Sc", "Sc"], "cartesian_positions_angstrom": [[-0.152, 2.036, -13.792], [-1.521, 1.573, -13.775], [-5.507, 7.0, -13.758], [-0.186, 8.755, -13.731], [-4.171, 7.432, -13.658], [-1.535, 8.315, -13.69], [0.682, 3.966, -13.433], [-3.341, 2.627, -13.363], [-3.332, 9.353, -13.331], [-1.193, 4.976, -12.971], [1.501, 5.857, -12.935], [2.855, 6.353, -12.907], [-2.47, 11.246, -12.851], [-5.118, 3.65, -12.812], [-2.471, 4.473, -12.655], [-6.379, 5.488, -12.331], [1.444, 8.013, -12.302], [-2.524, 6.789, -12.221], [-1.13, 2.694, -11.838], [-1.171, 9.623, -11.724], [-5.23, 8.442, -11.672], [-3.848, 11.158, -11.073], [-0.032, 5.328, -11.085], [-3.802, 4.11, -10.874], [-0.755, 7.586, -9.985], [-2.599, 1.518, -9.864], [-4.606, 6.436, -9.946], [2.033, 6.237, -9.618], [-3.052, 8.796, -9.635], [-1.458, 3.744, -9.223], [-5.966, 3.353, -9.043], [0.591, 1.822, -9.136], [2.057, 4.088, -8.428], [1.994, 8.026, -8.017], [-2.326, 6.176, -8.248], [-3.971, 3.875, -7.466], [-3.9, 8.17, -7.128], [-0.087, 3.981, -7.119], [-0.295, 7.981, -7.117], [-7.784, 4.018, -7.072], [-0.016, 10.044, -5.748], [-4.026, 5.952, -5.783], [-3.978, 10.08, -5.637], [0.008, 2.009, -5.648], [-0.019, 6.017, -5.668], [2.007, 6.02, -4.257], [-2.007, 2.007, -4.257], [-2.007, 6.02, -4.257], [-2.007, 10.033, -4.257], [-6.02, 6.02, -4.257], [2.007, 8.027, -2.838], [-2.007, 4.013, -2.838], [-2.007, 8.027, -2.838], [-6.02, 4.013, -2.838], [-6.02, 8.027, -2.838], [-4.013, 8.027, -1.419], [0.0, 0.0, -1.419], [0.0, 4.013, -1.419], [0.0, 8.027, -1.419], [-4.013, 4.013, -1.419], [-4.013, 10.033, 0.0], [0.0, 2.007, 0.0], [0.0, 6.02, 0.0], [0.0, 10.033, 0.0], [-4.013, 6.02, 0.0], [-2.007, 6.02, 1.419], [-2.007, 10.033, 1.419], [-6.02, 6.02, 1.419], [2.007, 6.02, 1.419], [-2.007, 2.007, 1.419], [-2.007, 8.027, 2.838], [-6.02, 4.013, 2.838], [-6.02, 8.027, 2.838], [2.007, 8.027, 2.838], [-2.007, 4.013, 2.838], [0.0, 4.013, 4.257], [0.0, 8.027, 4.257], [-4.013, 4.013, 4.257], [-4.013, 8.027, 4.257], [0.0, 0.0, 4.257], [-0.036, 6.021, 5.695], [-0.005, 10.047, 5.673], [-3.991, 6.021, 5.701], [-4.068, 10.028, 5.713], [0.028, 1.996, 5.662], [-1.98, 2.088, 7.037], [-6.01, 5.969, 7.111], [-2.001, 6.031, 7.172], [-2.022, 10.03, 7.104], [1.916, 6.019, 7.182], [-1.949, 3.995, 8.554], [-6.026, 3.993, 8.576], [1.835, 8.262, 8.602], [-1.955, 8.057, 8.591], [-6.105, 7.899, 8.62], [-4.362, 10.375, 9.323], [-3.981, 3.681, 9.928], [-3.961, 7.862, 9.99], [-0.077, 3.895, 10.16], [-0.041, 8.3, 10.221], [2.909, 8.617, 10.898], [1.21, 6.196, 10.952], [-6.786, 3.78, 11.022], [-3.387, 5.813, 11.088], [-2.168, 2.759, 11.883], [-2.097, 9.198, 11.941], [-5.952, 7.709, 11.93], [-0.869, 5.341, 12.622], [-4.695, 10.581, 12.708], [-4.767, 4.061, 12.763], [0.576, 8.149, 13.146], [0.481, 1.401, 13.276], [-3.462, 6.759, 13.524], [-0.825, 9.925, 13.682], [0.533, 3.659, 13.671], [-3.478, 2.345, 13.722], [-0.828, 3.228, 13.732], [-4.831, 8.52, 13.754], [-3.45, 8.988, 13.785], [1.365, 5.548, 14.052], [-2.615, 10.866, 14.337], [-2.596, 4.171, 14.407], [-0.421, 6.584, 14.543], [2.223, 7.443, 14.59], [3.577, 7.871, 14.676], [-5.819, 4.786, 14.676], [-1.734, 6.084, 14.775], [-4.459, 5.207, 14.806], [-1.711, 8.356, 15.243], [-1.786, 1.644, 15.231], [-5.83, 7.01, 15.272], [-0.393, 4.476, 15.876], [-4.554, 9.751, 15.854], [-4.494, 3.111, 15.906], [0.83, 7.232, 16.482], [-7.22, 4.589, 16.532], [-3.184, 5.934, 16.588], [-0.511, 9.041, 17.131], [-0.528, 2.38, 17.099], [-4.535, 7.728, 17.145], [0.806, 2.812, 17.153], [-3.206, 8.178, 17.121], [0.817, 9.489, 17.113], [-2.348, 10.06, 17.515], [-2.338, 3.369, 17.528], [1.683, 4.676, 17.68], [-5.491, 3.918, 17.972], [-1.475, 5.253, 17.991], [2.524, 6.587, 17.959], [-0.15, 5.704, 17.979], [-4.177, 11.05, 17.938], [-4.158, 4.35, 18.023], [-1.483, 7.514, 18.59], [-1.504, 0.798, 18.572], [-5.489, 6.15, 18.581], [-0.22, 3.59, 19.217], [-4.178, 9.005, 19.219], [-4.217, 2.297, 19.221], [1.052, 6.437, 19.86], [-6.934, 3.777, 19.853], [-2.865, 5.1, 19.899]]}, "structure_relaxed_in_r2scan": {"lattice_angstrom": [[4.013, 8.027, 0.0], [-8.027, 4.013, 0.0], [1.144, 0.193, 34.152]], "species": ["C", "C", "C", "C", "C", "C", "Ru", "Ru", "Ru", "C", "C", "C", "C", "C", "C", "Sc", "Sc", "Sc", "Sc", "Sc", "Sc", "Sc", "Sc", "Sc", "Ge", "Ge", "Ge", "Ge", "Ge", "Ge", "Ge", "Sc", "Ge", "Ge", "Sc", "Ge", "Ge", "Ge", "Ge", "Ge", "Ge", "Ge", "Ge", "Ge", "Ge", "Ge", "Ge", "Ge", "Ge", "Ge", "Ge", "Ge", "Ge", "Ge", "Ge", "Ge", "Ge", "Ge", "Ge", "Ge", "Ge", "Ge", "Ge", "Ge", "Ge", "Ge", "Ge", "Ge", "Ge", "Ge", "Ge", "Ge", "Ge", "Ge", "Ge", "Ge", "Ge", "Ge", "Ge", "Ge", "Ge", "Ge", "Ge", "Ge", "Ge", "Ge", "Ge", "Ge", "Ge", "Ge", "Ge", "Ge", "Ge", "Ge", "Ge", "Sc", "Ge", "Ge", "Ge", "Ge", "Ge", "Ge", "Ge", "Ge", "Sc", "Sc", "Sc", "Sc", "Sc", "Sc", "Sc", "Sc", "Sc", "C", "C", "C", "C", "C", "C", "Ru", "Ru", "Ru", "C", "C", "C", "C", "C", "C", "Sc", "Sc", "Sc", "Sc", "Sc", "Sc", "Sc", "Sc", "Sc", "C", "C", "C", "C", "C", "C", "Ru", "Ru", "Ru", "C", "C", "C", "C", "C", "C", "Sc", "Sc", "Sc", "Sc", "Sc", "Sc", "Sc", "Sc", "Sc"], "cartesian_positions_angstrom": [[0.014, 1.951, -13.784], [-1.353, 1.496, -13.783], [-5.348, 6.916, -13.75], [-0.029, 8.667, -13.718], [-4.013, 7.353, -13.667], [-1.379, 8.235, -13.689], [0.847, 3.886, -13.417], [-3.178, 2.544, -13.36], [-3.157, 9.226, -13.174], [-1.009, 4.854, -12.914], [1.676, 5.774, -12.938], [3.021, 6.245, -12.901], [-2.294, 11.131, -12.856], [-4.956, 3.552, -12.849], [-2.32, 4.388, -12.806], [-6.226, 5.361, -12.313], [1.612, 7.936, -12.282], [-2.355, 6.686, -12.202], [-0.961, 2.643, -11.848], [-0.951, 9.56, -11.669], [-5.1, 8.303, -11.67], [-3.726, 11.034, -11.049], [0.17, 5.264, -11.058], [-3.589, 4.048, -10.853], [-0.648, 7.46, -9.963], [-2.409, 1.403, -9.875], [-4.511, 6.319, -9.947], [2.187, 6.13, -9.538], [-2.956, 8.688, -9.677], [-1.236, 3.594, -9.269], [-5.723, 3.206, -9.266], [0.804, 1.545, -9.124], [2.188, 3.968, -8.403], [2.08, 7.978, -7.987], [-2.183, 6.053, -8.293], [-3.919, 3.862, -7.495], [-3.754, 8.121, -7.117], [0.021, 3.917, -7.122], [-0.23, 7.976, -7.134], [-7.746, 4.043, -6.971], [-0.021, 10.043, -5.748], [-4.017, 5.916, -5.786], [-3.971, 10.053, -5.642], [-0.008, 1.993, -5.593], [-0.017, 6.014, -5.68], [2.007, 6.02, -4.257], [-2.007, 2.007, -4.257], [-2.007, 6.02, -4.257], [-2.007, 10.033, -4.257], [-6.02, 6.02, -4.257], [2.007, 8.027, -2.838], [-2.007, 4.013, -2.838], [-2.007, 8.027, -2.838], [-6.02, 4.013, -2.838], [-6.02, 8.027, -2.838], [-4.013, 8.027, -1.419], [0.0, 0.0, -1.419], [0.0, 4.013, -1.419], [0.0, 8.027, -1.419], [-4.013, 4.013, -1.419], [-4.013, 10.033, 0.0], [0.0, 2.007, 0.0], [0.0, 6.02, 0.0], [0.0, 10.033, 0.0], [-4.013, 6.02, 0.0], [-2.007, 6.02, 1.419], [-2.007, 10.033, 1.419], [-6.02, 6.02, 1.419], [2.007, 6.02, 1.419], [-2.007, 2.007, 1.419], [-2.007, 8.027, 2.838], [-6.02, 4.013, 2.838], [-6.02, 8.027, 2.838], [2.007, 8.027, 2.838], [-2.007, 4.013, 2.838], [0.0, 4.013, 4.257], [0.0, 8.027, 4.257], [-4.013, 4.013, 4.257], [-4.013, 8.027, 4.257], [0.0, 0.0, 4.257], [-0.035, 6.021, 5.683], [0.001, 10.05, 5.653], [-4.0, 6.03, 5.698], [-4.059, 10.023, 5.686], [0.012, 2.002, 5.662], [-2.001, 2.084, 7.043], [-6.022, 6.044, 7.098], [-1.998, 6.046, 7.155], [-2.012, 10.048, 7.072], [1.934, 6.049, 7.137], [-1.956, 4.008, 8.543], [-6.01, 4.043, 8.504], [1.81, 8.282, 8.642], [-1.905, 8.087, 8.556], [-6.128, 7.981, 8.614], [-4.375, 10.444, 9.298], [-4.019, 3.743, 9.904], [-3.922, 7.921, 9.923], [-0.092, 3.926, 10.157], [-0.058, 8.325, 10.294], [2.934, 8.809, 10.872], [1.33, 6.348, 11.045], [-6.766, 3.948, 10.914], [-3.371, 5.894, 11.033], [-2.175, 2.904, 11.822], [-2.031, 9.43, 11.875], [-5.932, 7.906, 11.854], [-0.849, 5.499, 12.56], [-4.592, 10.796, 12.674], [-4.756, 4.233, 12.725], [0.642, 8.341, 13.112], [0.492, 1.589, 13.208], [-3.411, 6.961, 13.422], [-0.778, 10.123, 13.677], [0.567, 3.849, 13.653], [-3.447, 2.54, 13.71], [-0.776, 3.409, 13.716], [-4.78, 8.727, 13.719], [-3.413, 9.173, 13.78], [1.409, 5.782, 13.88], [-2.578, 11.06, 14.305], [-2.559, 4.383, 14.3], [-0.375, 6.765, 14.489], [2.276, 7.642, 14.55], [3.618, 8.062, 14.653], [-5.777, 4.975, 14.635], [-1.692, 6.276, 14.689], [-4.418, 5.411, 14.713], [-1.693, 8.552, 15.211], [-1.737, 1.864, 15.212], [-5.789, 7.204, 15.22], [-0.334, 4.683, 15.849], [-4.564, 9.94, 15.854], [-4.425, 3.325, 15.887], [0.863, 7.44, 16.456], [-7.191, 4.783, 16.508], [-3.135, 6.128, 16.535], [-0.482, 9.244, 17.07], [-0.487, 2.571, 17.064], [-4.499, 7.914, 17.084], [0.855, 3.013, 17.095], [-3.157, 8.371, 17.072], [0.855, 9.686, 17.063], [-2.313, 10.286, 17.383], [-2.306, 3.567, 17.496], [1.716, 4.874, 17.63], [-5.464, 4.119, 17.932], [-1.441, 5.464, 17.964], [2.554, 6.788, 17.938], [-0.108, 5.908, 17.95], [-4.135, 11.256, 17.923], [-4.124, 4.558, 17.965], [-1.45, 7.718, 18.559], [-1.478, 0.993, 18.54], [-5.447, 6.356, 18.538], [-0.188, 3.783, 19.154], [-4.071, 9.211, 19.165], [-4.234, 2.461, 19.174], [1.109, 6.619, 19.829], [-6.886, 3.95, 19.818], [-2.859, 5.285, 19.837]]}}], "notes_on_the_results": {"notes": ["at electron barriers under 0.28 eV the Fermi level is inside r²SCAN's own conduction band, whose electrons may hold the barrier up", "in all of its cells the two crystals have mixed, so the interface isn't abrupt: the barrier there is that of the mixed layer found, and not of the contact's own crystal and face, and the interface energy includes the heat of that reaction, as far as this thin cell and short search let it go", "the search could add or remove atoms at the chemical potentials given, as if from a reservoir, and the interface energy includes what that gained; had the two crystals been their only source, with pure elements left over, the same cells would give 1.50 J/m², or less if those elements reacted in turn"]}, "run_times": ["structure search with the learned potential PET-MAD, 3 runs (161 to 261 atoms): 1,004 to 1,752 s each on 16 vCPUs (AMD EPYC).", "r²SCAN relaxation in our DFT code (239 atoms): 1,048 s on 60 vCPUs (Intel Xeon).", "r²SCAN single point in our DFT code (239 atoms): 1,164 s on 60 vCPUs (AMD EPYC).", "r²SCAN relaxation in our DFT code (161 atoms): 952 s on 16 vCPUs (AMD EPYC).", "r²SCAN single point in our DFT code (161 atoms): 288 s on 60 vCPUs (AMD EPYC)."]}